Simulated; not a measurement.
{"material": "amorphous Si₅₀B₄₅Al₅ oxide", "nominal_atomic_percent": {"Al": 1.82, "B": 16.36, "O": 63.64, "Si": 18.18}, "how_its_cells_were_made": "The learned potential PET-MAD-S 1.6 cooled 6 melts of about 99 atoms (starting temperature 4100 to 4500 K) at 110 to 120 K/ps, with its pressure corrected to DFT's, to 45% of their starting temperature, and then to 300 K in a few ps. VASP, in r²SCAN+rVV10 without spin, then relaxed each glass's atoms and volume at 0 K. Springs kept the hot anions from pairing. So fast a quench leaves more disorder than a real glass has, and the composition may really crystallise or unmix.", "cell": "Number 4 of 6. One cell's values scatter about the glass's.", "atoms_in_the_cell": {"Al": 1, "B": 17, "O": 63, "Si": 18}, "structure": {"method": "A learned potential's quench, last relaxed in r²SCAN+rVV10 by our DFT code.", "cubic_cell_side_angstrom": 11.058, "positions_angstrom": {"Al": [[7.5, 0.24, 4.85]], "B": [[8.31, 9.27, 2.85], [5.55, 5.67, 1.67], [0.05, 9.54, 8.81], [7.88, 0.61, 2.12], [8.96, 2.89, 2.34], [0.82, 0.59, 3.79], [1.42, 8.3, 6.26], [2.79, 1.29, 8.24], [10.69, 11.03, 10.69], [6.41, 10.11, 7.07], [1.75, 10.49, 7.2], [5.75, 3.64, 9.59], [4.73, 3.74, 3.05], [4.23, 7.12, 3.14], [7.8, 7.73, 4.53], [5.76, 2.55, 4.75], [5.23, 0.67, 8.56]], "O": [[3.81, 8.96, 8.9], [8.96, 0.84, 5.49], [6.93, 7.04, 5.29], [10.62, 6.16, 9.34], [7.45, 8.34, 3.34], [10.24, 3.2, 5.6], [4.04, 1.34, 8.8], [4.82, 7.7, 6.8], [4.44, 6.7, 4.42], [3.5, 4.05, 7.7], [6.89, 10.01, 5.81], [5.79, 3.65, 3.88], [1.26, 3.84, 3.96], [1.89, 6.15, 1.17], [6.17, 0.72, 9.57], [0.5, 1.05, 5.03], [0.38, 10.41, 3.4], [10.78, 10.95, 0.98], [6.85, 9.23, 8.02], [10.7, 1.19, 10.11], [2.59, 0.49, 7.14], [4.64, 4.3, 10.04], [2.21, 7.62, 7.14], [1.78, 2.02, 8.8], [7.58, 9.69, 10.49], [6.4, 1.45, 4.38], [7.83, 10.6, 3.08], [3.3, 8.13, 0.24], [9.49, 9.04, 2.25], [8.37, 7.48, 9.14], [3.06, 7.76, 2.85], [5.04, 10.07, 0.06], [5.47, 5.22, 6.37], [3.65, 2.94, 3.32], [10.52, 9.85, 9.99], [1.11, 10.28, 8.41], [8.11, 3.61, 1.6], [9.12, 7.85, 4.85], [5.16, 6.89, 2.15], [10.61, 1.4, 7.46], [1.99, 3.49, 1.41], [6.0, 3.45, 8.26], [10.64, 8.49, 8.09], [10.36, 5.56, 4.54], [2.11, 4.64, 10.05], [10.99, 4.6, 0.35], [5.49, 0.03, 7.39], [10.61, 3.53, 9.01], [6.63, 5.59, 0.86], [5.82, 7.83, 10.05], [9.98, 3.46, 2.99], [0.55, 7.62, 5.48], [8.78, 1.54, 2.48], [7.08, 0.59, 1.04], [9.65, 6.43, 6.96], [6.65, 3.26, 10.53], [8.65, 4.83, 10.35], [0.96, 8.62, 1.5], [4.75, 4.59, 1.99], [5.09, 2.66, 5.95], [1.57, 1.36, 2.94], [3.65, 6.39, 8.85], [1.57, 9.66, 6.14]], "Si": [[2.09, 2.91, 2.92], [0.15, 2.04, 8.82], [1.53, 4.73, 0.5], [7.17, 8.52, 9.41], [4.48, 8.72, 10.39], [10.97, 9.73, 2.03], [6.46, 10.83, 10.83], [10.29, 1.59, 5.88], [7.51, 4.34, 0.32], [10.2, 6.84, 5.49], [10.21, 4.74, 10.0], [3.41, 4.83, 9.14], [2.29, 7.68, 1.43], [5.42, 6.67, 5.69], [3.63, 7.69, 7.9], [4.99, 3.84, 7.03], [9.77, 7.15, 8.4], [10.74, 4.02, 4.3]]}}, "density": {"method": "The volume that VASP's r²SCAN+rVV10 gave after the learned potential's quench.", "known_error": "It was 4% from the measured density (root mean square) in 45 oxide glasses and dense films.", "g_per_cm3": 2.12}, "thermal_conductivity": {"method": "Calculated by the harmonic theory of Allen and Feldman, in r²SCAN+rVV10 without spin, by our plane-wave PAW DFT code. That relaxed the cell's atoms again at its volume, to 0.003 eV/Å, and found its force constants by perturbation theory, at 500 eV and Γ. They were interpolated to 4×4×4 wavevectors, with the long-ranged forces of the Born charges. A mode's diffusivity sums its couplings to the others by the heat flux, and we gave that sum's delta function a Gaussian's standard deviation of 1.8 meV, which is four spacings of the lower half of the modes. The modes have Bose–Einstein statistics, and the structure is frozen at every temperature. Anharmonicity, the long free paths of sound waves, any electrons' heat and a film's interfaces are left out.", "known_error": "It usually reads low, and it failed its check on films. For about 55 bulk oxide glasses at room temperature, it gave a median 0.8 of the measured value, and 0.65 to 1.1 for eight in ten. About a quarter of those were measured as diffusivities, which we multiplied by our own heat capacities. For 19 oxide and nitride films the median was 0.8 too, but that range was 0.5 to 1.6, and it predicted the changes between one laboratory's films no better than assuming none. In–Zn and In–Ga–Zn oxides read 0.45 to 0.75, and no oxide of Hf or Zr could be checked. Other temperatures are nearly unchecked, and the cold values can be much lower still, as Si₃N₄'s was at 100 K.", "at_300_k_w_per_m_k": 0.817, "along_x_y_and_z_at_300_k_w_per_m_k": [0.841, 0.776, 0.832], "by_temperature_w_per_m_k": {"100 K": 0.415, "150 K": 0.564, "200 K": 0.672, "250 K": 0.753, "300 K": 0.817, "400 K": 0.91, "500 K": 0.973, "600 K": 1.02}}, "dielectric_response": {"method": "Perturbation theory in r²SCAN+rVV10 by our DFT code, on a shifted 2×2×2 mesh, with the ions' part from the harmonic modes at Γ. One soft mode can dominate that part in a cell.", "known_error": "These weren't themselves checked against measurements. In 356 oxide cells both constants were a median 2% above those of a method in VASP, whose static constant erred by about 25% against measured oxides. That one was 1.6 to 1.8 times too high for five of nine films with much La or Zr, and only 0.4 to 0.6 of the four highest measured constants, those of Nb₂O₅, SrTa₂O₆, LaLuO₃ and a bismuth borate.", "electronic_dielectric_constant": 2.18, "static_dielectric_constant": 3.75, "mean_born_charges_e": {"Al": 2.76, "B": 2.25, "O": -1.59, "Si": 3.29}}, "run_times": ["r²SCAN+rVV10 relaxation, perturbation theory with a field and Allen–Feldman sums in our DFT code (99 atoms): 440 s on 16 vCPUs (AMD EPYC)."]}